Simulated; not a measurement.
{"formula": "RhAl", "space_group": "Pm-3m", "property": "relaxed structure and ground state", "method": {"name": "LAK", "program": "VASP 6.6.1", "in_general": "The crystal is relaxed with density functional theory in VASP, a plane-wave PAW code, using LAK, a meta-GGA functional, with spin. DFT starts from a learned potential's guess (PET-MAD or PET-OMat) where that lies near the starting structure, and from the starting structure too where the guess goes far. A few collinear magnetic orders are tried wherever a moment survives, and the relaxation keeps the starting symmetry unless such an order lowers it. All this is at 0 K, for perfectly ordered crystals, without zero-point energy, spin–orbit coupling, a Hubbard U or long-range dispersion forces. VASP gives the energies, forces and stresses, and our own optimiser moves the atoms and the cell, with the stress corrected for the finite cutoff."}, "values": {"volume_Å3_per_atom": 13.54, "density_g_per_cm3": 7.97, "formation_energy_eV_per_atom": -1.134, "band_gap_eV": 0.0, "magnetic_order": "none"}, "structure": {"cell": {"a": 3.003}, "sites": [["Rh", "1a", 0, 0, 0], ["Al", "1b", 0.5, 0.5, 0.5]], "relaxed_in": "LAK", "starting_structure": "a calculated one from the Materials Project", "before_relaxation": {"space_group": "Pm-3m", "cell": {"a": 2.977}, "sites": [["Rh", "1a", 0, 0, 0], ["Al", "1b", 0.5, 0.5, 0.5]]}}, "notes_on_the_results": {"notes": ["Relaxed RhAl: space group Pm-3m, 2 atoms in the primitive cell, 13.54 Å³ per atom, 7.97 g/cm³", "Neighbours: Rh has 8 Al at 2.60 Å and 6 Rh at 3.00 Å. Al has 8 Rh at 2.60 Å and 6 Al at 3.00 Å.", "Formation energy: −1.134 eV per atom, from fcc Rh (space group Fm-3m) and fcc Al (space group Fm-3m).", "Magnetism: no moments. No lower state came from starting with parallel spins. The first, coarse run had moments, which died in the relaxation.", "Band gap (LAK): none, so it is a metal. The density of states at the Fermi level, averaged over about 0.1 eV, is 0.22 per eV per atom."]}, "run_times": {"this_calculation": ["VASP, LAK single point, 3 runs (2 atoms, light settings): from 18 s (1,458 k-points) to 53 s (256 k-points, spin-polarised) on 4 vCPUs (AMD EPYC), summing to 1.7 min.", "The learned potential PET-OMat, finite-difference Hessian to precondition DFT's relaxation, 3 runs (2 atoms): 8 to 9 s each on 4 vCPUs (AMD EPYC), summing to 26 s.", "VASP, LAK relaxation, 3 runs (2 atoms, 3 steps): from 1.8 min (4,000 k-points) to 2.2 min (2,048 k-points, spin-polarised) on 4 vCPUs (AMD EPYC), summing to 5.9 min.", "VASP, LAK single point with band energies (2 atoms, 1,458 k-points, bands at 146 k-points): 56 s on 4 vCPUs (AMD EPYC).", "Together these used 36 vCPU-minutes."]}}